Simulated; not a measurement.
{"formula": "K2Na3AuO4", "space_group": "C2/m", "property": "refractive index and optical absorption", "method": {"name": "r²SCAN by independent particles, moved to HSE06's gap, without excitons, local fields, phonons or spin–orbit coupling", "program": "dft", "known_error": "In our tests on 54 crystals with direct gaps over 1.2 eV, it missed the refractive index measured below the gap by 3% on average, while Abbe numbers were about a quarter too high, and absorption near the edge was often only half the measured."}, "notes": ["If p, d or f levels of Au form a band edge, spin–orbit coupling mixes them, which can brighten a weak or forbidden transition, though not one that parity forbids, and can shrink the spread between polarisations.", "If this gap lies between the filled and the empty d levels of Au, excitations within that shell can absorb light far below it.", "The onsets share the error of HSE06's gap. In our one test on a compound with trivalent Cu, Ag or Au, the mixed-valent AgO, HSE06's gap was a few tenths of an eV narrower than the measured one, though it often overstates other metals' gaps between d levels.", "Coordinates of k are in the reciprocal axes of the conventional cell.", "The remaining notes are on the crystal's structure and ground state.", "In our tests on compounds of Rh, Ir, Pd, Pt or Au with oxygen or a halogen, the gap in r²SCAN was typically 30 to 50% narrower than HSE06's, which may itself be too wide."], "caution": "Some of these results are doubtful; see the notes after them.", "values": {"refractive_index_at_long_wavelengths": 1.82, "electronic_permittivity": 3.33, "refractive_index_at_589_nm": 1.89, "refractive_index_at_589_nm_by_polarisation": {"at 27° from c": 1.71, "along b": 1.95, "at 50° from a": 1.99}, "birefringence_at_long_wavelengths": 0.239, "birefringence_at_589_nm": 0.281, "abbe_number": 18, "onset_of_direct_absorption_at_1_per_μm_eV": 3.79, "onset_above_band_gap_eV": 0.51, "onset_of_direct_absorption_at_10_per_μm_eV": 4.56, "direct_absorption_at_589_nm_per_μm": 0, "efficiency_of_an_ideal_solar_cell_0.5_μm_thick_by_direct_absorption_percent": 0.4}, "structure": {"cell": {"a": 5.753, "b": 10.55, "c": 5.901, "beta": 112.65}, "sites": [["K", "4g", 0, 0.3163, 0], ["Na", "2a", 0, 0, 0], ["Na", "4h", 0, 0.1971, 0.5], ["Au", "2d", 0, 0.5, 0.5], ["O", "8j", 0.2438, 0.3651, 0.707]], "relaxed_in": "r²SCAN", "starting_structure": "a calculated one, made by putting other elements into a structure from the Materials Project or the Crystallography Open Database and relaxing it with the learned potential PET-OMat"}, "ground_state": {"method": "r²SCAN", "program": "dft", "energy_above_hull_meV_per_atom": 4, "magnetic_order": "none"}, "notes_on_the_results": {"notes": ["Every transition is moved up by 1.08 eV, which makes the least direct gap 3.60 eV, as in HSE06. The band gap in HSE06 is 3.28 eV, and without phonons nothing is absorbed between the two.", "The transition across r²SCAN's least direct gap, at a point near k = (0, 0.81, 0.5), is forbidden or nearly so: its Kane energy 2|p|²/m is under 0.01 eV. The first transition at that point whose mean Kane energy is 1 eV or more lies 2.08 eV higher.", "Some polarisation reaches 1 per μm at 3.74 eV, and at 3.84 eV all of them do, a spread of 0.10 eV. The first polarisation lies at 49° from a and the last along b, 90° apart.", "Up to 11 eV, the mean ε₂, smoothed by 0.1 eV, has peaks of 4.5 at 5.0 eV, 7.6 at 6.1 eV, 3.3 at 7.6 eV and 1.6 at 10.2 eV.", "Spin–orbit coupling, which is left out, narrows the least direct gap by 0.13 eV, and may move the onsets by as much.", "In hindsight, the test on AgO probably shows no error of HSE06's."]}, "run_times": {"this_property": ["HSE06 single point with band energies (10 atoms, 4×4×4 k-mesh, bands at 2 k-points): 25 s on 16 vCPUs (Intel Xeon).", "r²SCAN single point with independent-particle optics (10 atoms, 5×5×5 k-mesh, 79 bands, k·p interpolation between the k-points): 44 s on 4 vCPUs (Intel Xeon).", "r²SCAN single point with independent-particle optics (10 atoms, 5×5×5 k-mesh, 1 k-point for the optics, 18 empty bands): 17 s on 4 vCPUs (Intel Xeon).", "Together these used 11 vCPU-minutes."]}}